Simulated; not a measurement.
{"conductor": "Pd2Al3 (D513)", "space_group": "P-3m1 (164)", "shape": "a free-standing (10-10) film with both faces ending in Al", "atoms_in_the_bare_cut's_repeat": "Al4Pd2", "nominal_thickness_nm_at_r²SCAN's_lattice": 0.44, "series": ["The (10-10) films of Pd2Al3 (D513) with both faces ending in Al"], "about": "The ballistic conductance counts the channels that are open along the current, with the atoms at rest. It's the most that this perfect periodic structure could pass, with ideal contacts, and isn't a resistivity: a real line conducts far less once it's longer than a mean free path, and roughness can scatter its surface's states most.", "method": "Plane-wave PAW DFT in VASP, in r²SCAN, PBEsol, RPBE and PBEsol+SOC, at 450 eV, with the datasets Al and Pd, about 15 Å of vacuum and no dipole correction. The structure is r²SCAN's, and in PBEsol and RPBE it's scaled evenly to that method's own bulk volume, without being relaxed again. PBEsol+SOC adds spin–orbit coupling to PBEsol's converged potential, without further self-consistency. The self-consistent run, which gives the work function, has a Gaussian smearing of 0.06 eV, and k-points that span 60 Å or more. In its fixed potential we took the bands and their slopes at 255 k-points in r²SCAN, on a mesh that is 2 times as fine near the Fermi level. Our own script then continued each level linearly across its cell of that mesh, found the chemical potential at 300 K, and averaged the number of open channels over the electrons' energies. The bulk's values are calculated likewise, along the same direction. The nominal thickness is that of a layer that holds the conductor's atoms at the bulk's mean volume for an atom. The excess energy is at 0 K, over as much of the bulk crystal as its atoms make, with the rest as Al metal. That is a lower bound, as the conductor may form a richer compound before it can stand beside that element. 1 fΩ m² is 10⁻¹⁵ Ω m², and one quantum is 77.5 µS.", "structure_found_by": "It's a flat cut through the crystal. It keeps r²SCAN's bulk lattice along its plane, in the shortest repeat. PBEsol relaxed all its atoms, both as cut and from a shaken start with no symmetry. The shaken one ended no lower, to within 4 meV, so r²SCAN then relaxed the other. Longer repeats and other packings weren't searched, so it needn't be the lowest form, and a real film might reconstruct or break up. r²SCAN's relaxation has 0.1 eV of smearing, and k-points that span 40 Å or more. With those it also tried a start with parallel moments and one with mixed signs. No moment of 0.1 μB stayed that lowers the cell by 3 meV, so the final runs start with no spin.", "tests": "Our sums gave free electrons' exact conductance within 1% in one, two and three dimensions, but they can miscount at a node or a small gap, usually upwards, unless the mesh there is very fine. Several metals' bulk conductances are within about 1% of those that a second code, our DFT code, gave by another method, and CoSi's and CuAl2's within 3%. A finer mesh moved most tested bulks' by at most about 1%. In seven films, of Cu, Ru, Mo, NiAl, MoP, CoSi and NbAs, a cutoff of 600 eV, 5 Å more vacuum, denser k-points or a finer mesh for the bands moved r²SCAN's conductance by at most 1.1%, its excess energy by 0.4% and its work function by 0.03 eV (0.7%). ", "lab_check": "The conductance hasn't been checked against measurements. The work functions missed our check, on 24 clean faces of ten elements, in films of 1.5 nm or more, against Derry, Kern and Worth's recommended values (as arXiv:1902.07811 quotes them). On average r²SCAN's were 0.28 eV (5.9%) off, PBEsol's 0.20 eV (4.2%) and RPBE's 0.41 eV (8.7%), mostly too low, where our mark was 5%. Their changes between faces were 38 to 43% off, against a mark of 35%, though about 89% had the right sign.", "doubts": ["Some of these results are doubtful; see the notes after them."], "results": {"r²SCAN": {"ballistic_conductance_along": {"[1-210]": {"in_quanta_of_2e2_over_h_per_nm_of_width": 2.71, "per_area_of_the_cross_section_per_fOhm_m2": 0.478, "the_bulk's_per_fOhm_m2": 0.538, "over_the_bulk's": 0.889, "quanta_with_the_chemical_potential_shifted_by_eV": {"-0.2": 2.11, "-0.1": 1.28, "+0.1": 4.46, "+0.2": 4.64}, "conductivity_over_the_bulk's_if_all_states_had_one_lifetime": 0.538}, "[0001]": {"in_quanta_of_2e2_over_h_per_nm_of_width": 1.09, "per_area_of_the_cross_section_per_fOhm_m2": 0.193, "the_bulk's_per_fOhm_m2": 0.435, "over_the_bulk's": 0.444, "quanta_with_the_chemical_potential_shifted_by_eV": {"-0.2": 0.928, "-0.1": 0.698, "+0.1": 1.63, "+0.2": 1.78}, "conductivity_over_the_bulk's_if_all_states_had_one_lifetime": 0.217}}, "density_of_states_at_the_chemical_potential_per_eV_and_atom_of_the_conductor": 0.382, "the_bulk's_density_of_states": 0.22, "work_function_eV": 4.27, "excess_energy_eV_per_atom": 0.644, "excess_energy_per_nominal_surface_J_m2": 1.42}, "PBEsol": {"lengths_scaled_by": 0.9976, "ballistic_conductance_along": {"[1-210]": {"in_quanta_of_2e2_over_h_per_nm_of_width": 2.78, "per_area_of_the_cross_section_per_fOhm_m2": 0.492, "the_bulk's_per_fOhm_m2": 0.558, "over_the_bulk's": 0.883, "quanta_with_the_chemical_potential_shifted_by_eV": {"-0.2": 2.27, "-0.1": 1.35, "+0.1": 4.59, "+0.2": 4.73}, "conductivity_over_the_bulk's_if_all_states_had_one_lifetime": 0.566}, "[0001]": {"in_quanta_of_2e2_over_h_per_nm_of_width": 1.23, "per_area_of_the_cross_section_per_fOhm_m2": 0.217, "the_bulk's_per_fOhm_m2": 0.46, "over_the_bulk's": 0.472, "quanta_with_the_chemical_potential_shifted_by_eV": {"-0.2": 1.04, "-0.1": 0.777, "+0.1": 1.77, "+0.2": 1.92}, "conductivity_over_the_bulk's_if_all_states_had_one_lifetime": 0.226}}, "density_of_states_at_the_chemical_potential_per_eV_and_atom_of_the_conductor": 0.416, "the_bulk's_density_of_states": 0.239, "work_function_eV": 4.24, "excess_energy_eV_per_atom": 0.656, "excess_energy_per_nominal_surface_J_m2": 1.46}, "RPBE": {"lengths_scaled_by": 1.014, "ballistic_conductance_along": {"[1-210]": {"in_quanta_of_2e2_over_h_per_nm_of_width": 3.27, "per_area_of_the_cross_section_per_fOhm_m2": 0.569, "the_bulk's_per_fOhm_m2": 0.546, "over_the_bulk's": 1.04, "quanta_with_the_chemical_potential_shifted_by_eV": {"-0.2": 2.89, "-0.1": 2.25, "+0.1": 4.43, "+0.2": 4.55}, "conductivity_over_the_bulk's_if_all_states_had_one_lifetime": 0.747}, "[0001]": {"in_quanta_of_2e2_over_h_per_nm_of_width": 1.33, "per_area_of_the_cross_section_per_fOhm_m2": 0.231, "the_bulk's_per_fOhm_m2": 0.456, "over_the_bulk's": 0.507, "quanta_with_the_chemical_potential_shifted_by_eV": {"-0.2": 1.18, "-0.1": 0.955, "+0.1": 1.74, "+0.2": 1.84}, "conductivity_over_the_bulk's_if_all_states_had_one_lifetime": 0.238}}, "density_of_states_at_the_chemical_potential_per_eV_and_atom_of_the_conductor": 0.431, "the_bulk's_density_of_states": 0.251, "work_function_eV": 4.18, "excess_energy_eV_per_atom": 0.545, "excess_energy_per_nominal_surface_J_m2": 1.17}, "PBEsol+SOC": {"lengths_scaled_by": 0.9976, "ballistic_conductance_along": {"[1-210]": {"in_quanta_of_2e2_over_h_per_nm_of_width": 2.77, "per_area_of_the_cross_section_per_fOhm_m2": 0.49, "the_bulk's_per_fOhm_m2": 0.555, "over_the_bulk's": 0.883, "quanta_with_the_chemical_potential_shifted_by_eV": {"-0.2": 2.25, "-0.1": 1.32, "+0.1": 4.59, "+0.2": 4.69}, "conductivity_over_the_bulk's_if_all_states_had_one_lifetime": 0.568}, "[0001]": {"in_quanta_of_2e2_over_h_per_nm_of_width": 1.21, "per_area_of_the_cross_section_per_fOhm_m2": 0.214, "the_bulk's_per_fOhm_m2": 0.449, "over_the_bulk's": 0.477, "quanta_with_the_chemical_potential_shifted_by_eV": {"-0.2": 1.04, "-0.1": 0.762, "+0.1": 1.75, "+0.2": 1.87}, "conductivity_over_the_bulk's_if_all_states_had_one_lifetime": 0.233}}, "density_of_states_at_the_chemical_potential_per_eV_and_atom_of_the_conductor": 0.414, "the_bulk's_density_of_states": 0.239}}, "agreement_on_the_conductance_per_area": {"[1-210]": {"range_across_methods_as_percent_of_their_mean": 18, "it_is": "above the bulk's in some methods, and below it in others"}, "[0001]": {"range_across_methods_as_percent_of_their_mean": 18, "it_is": "below the bulk's in every method"}}, "inside_the_film": {"about": "In r²SCAN. The shares of the conductance along [1-210] weigh each state by its projections on the atoms' spheres, which favour d orbitals.", "layers": 4, "spacings_of_the_top_layers_in_the_bulk_and_here_A": [[1.218, 1.121], [1.218, 1.25], [1.218, 1.121]], "percent_of_the_conductance_by_layer_from_the_top": [["Al", 14.6], ["AlPd", 35.4], ["AlPd", 35.4], ["Al", 14.6]]}, "structure_in_r²SCAN": {"repeat_A": [[4.2184, 0.0, 0.0], [0.0, 5.1589, 0.0]], "currents'_directions": {"[1-210]": [1.0, 0.0, 0.0], "[0001]": [0.0, 1.0, 0.0]}, "atoms_A": [["Al", 2.109, 0.178, 7.604], ["Pd", 0.0, 0.755, 8.652], ["Al", 0.0, 3.294, 8.798], ["Pd", 2.109, 4.404, 10.048], ["Al", 2.109, 1.865, 9.902], ["Al", 0.0, -0.178, 11.096]]}, "notes_on_the_results": {"doubts": ["In r²SCAN, PBEsol and PBEsol+SOC the conductance changes by over half within 0.1 eV of the chemical potential, so a small error in the levels would move it much."]}, "run_times": ["r²SCAN relaxation of a bulk crystal, in VASP, 4 runs (1 to 5 atoms): 12 to 93 s each on 16 vCPUs (AMD EPYC, Intel Xeon).", "r²SCAN bands of a bulk crystal, in VASP (5 atoms): 320 s on 32 vCPUs (AMD EPYC).", "PBEsol relaxation of a bulk crystal, in VASP, 4 runs (1 to 5 atoms): 6 to 89 s each on 16 vCPUs (AMD EPYC).", "PBEsol bands of a bulk crystal, in VASP (5 atoms): 315 s on 32 vCPUs (Intel Xeon).", "RPBE relaxation of a bulk crystal, in VASP, 4 runs (1 to 5 atoms): 6 to 83 s each on 16 vCPUs (AMD EPYC).", "RPBE bands of a bulk crystal, in VASP (5 atoms): 164 s on 32 vCPUs (AMD EPYC).", "PBEsol bands with spin–orbit coupling of a bulk crystal, in VASP (5 atoms): 662 s on 32 vCPUs (AMD EPYC).", "PBEsol relaxation of a film, in VASP, 2 runs (6 atoms): 91 to 190 s each on 16 vCPUs (AMD EPYC, Intel Xeon).", "r²SCAN relaxation of a film, in VASP (6 atoms): 202 s on 16 vCPUs (AMD EPYC).", "r²SCAN single point of a film, in VASP, 2 runs (6 atoms): 231 to 287 s each on 16 vCPUs (AMD EPYC).", "r²SCAN bands of a film, in VASP (6 atoms): 992 s on 16 vCPUs (AMD EPYC).", "r²SCAN single point of a bulk crystal, in VASP, 2 runs (1 to 5 atoms): 20 to 521 s each on 16 vCPUs (AMD EPYC).", "PBEsol bands of a film, in VASP (6 atoms): 359 s on 16 vCPUs (Intel Xeon).", "PBEsol single point of a bulk crystal, in VASP, 2 runs (1 to 5 atoms): 5 to 360 s each on 16 vCPUs (AMD EPYC).", "RPBE bands of a film, in VASP (6 atoms): 433 s on 16 vCPUs (AMD EPYC).", "RPBE single point of a bulk crystal, in VASP, 2 runs (1 to 5 atoms): 37 to 246 s each on 16 vCPUs (AMD EPYC).", "PBEsol bands with spin–orbit coupling of a film, in VASP (6 atoms): 1,742 s on 16 vCPUs (Intel Xeon)."]}